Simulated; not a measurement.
{"formula": "Ba3Sn2O7", "space_group": "I4/mmm", "property": "point defect", "of": {"defect": "La on Ba's site", "site": ["Ba", "4e", 0, 0, 0.1853]}, "method": {"name": "HSE06 supercell at one k-point, with the atoms held where r²SCAN left them after a search in PBEsol, and corrected for its size", "program": "VASP 6.6.1, with our DFT code for the band gap and the permittivities, and pydefect 0.10.1 for the correction"}, "notes": ["Charges from +1 to −1 were calculated, in a supercell of 108 atoms whose images lie 12.4 Å apart. There, at one mean-value k-point, away from Γ, VASP relaxed eleven defect structures with PBEsol, and then, with r²SCAN, the best at each charge that the defect held. A relaxation stops, often at its first step in the second functional, once it is predicted to gain under 4 meV more in the first or 8 meV in the second, and that gain is counted. One that runs out of steps may have up to 50 meV left. The size correction (after Kumagai and Oba) uses a static permittivity of 14.0 to 18.8 by axis. Of two sites it is on the one that is lowest at a charge of +1, by 0.05 eV in PBEsol. Its other charges were started only there, and on another site its levels may differ.", "Only the nearest neighbours are listed, so longer bonds may be left out.", "The remaining notes are on the crystal's structure and ground state.", "The gap in r²SCAN is typically 20 to 30% too narrow, by our tests."], "caution": "Some of these results are doubtful; see the notes after them.", "values": {"host_band_gap_eV": 3.54, "stable_charges": [1, 0], "transition_levels": [{"charges": "+1/0", "above_valence_band_eV": 3.52, "below_conduction_band_eV": 0.02, "kind": "shallow donor"}]}, "structure": {"cell": {"a": 4.148, "c": 21.564}, "sites": [["Ba", "2a", 0, 0, 0], ["Ba", "4e", 0, 0, 0.1853], ["Sn", "4e", 0, 0, 0.4038], ["O", "2b", 0, 0, 0.5], ["O", "4e", 0, 0, 0.3084], ["O", "8g", 0, 0.5, 0.0952]], "relaxed_in": "r²SCAN", "starting_structure": "a calculated one from the Open Quantum Materials Database"}, "ground_state": {"method": "r²SCAN", "program": "our DFT code", "energy_above_hull_meV_per_atom": 0, "magnetic_order": "none"}, "notes_on_the_results": {"notes": ["VASP then ran HSE06 on two of the defect's structures and on the perfect cell, with the atoms held. Those are the states that were stable in r²SCAN or might become so, with any other spin that lay lowest in PBEsol but that neither of the two could hold, and the hybrid hasn't tested any other charge. The valence-band top is the perfect cell's highest level, moved by r²SCAN's step from its k-point to the true top, and the gap of 3.5 eV is HSE06's by our DFT code. These values leave out spin–orbit coupling, which hardly changes the ground state's gap.", "As the Fermi level rises through the gap, the defect's charge goes from +1 to 0. (+1/0) is shallow: no deeper state of its electron was found, and a hydrogen-like model with a calculated band mass of 0.37 free-electron masses binds it by roughly 0.017 eV. No negative state was found to be stable in the gap.", "Counting from the valence-band top, the study from r²SCAN's energies, in the same gap, has (+1/0) shallow, about 0.017 eV from the conduction-band bottom by a hydrogen-like model.", "At a charge of +1, it has 9 O at 2.60 to 2.74 Å, where Ba had 9 O at 2.65 to 2.94 Å.", "In HSE06 some of the charge is in a band at a charge of 0, so that state is left out.", "Where La has a partly filled d or f shell, its levels are less sure, since its structures and spins come from semilocal functionals, and a hybrid too can misplace such a shell. At a charge of −1 the extra electrons spread widely from each of the search's usual starting structures that settled in PBEsol, whose conduction band lies too low. So four distorted starting structures were relaxed again at a k-point where that band lies 0.77 eV higher. None gave a settled structure with those electrons localised in the gap. A DX centre isn't ruled out.", "These further numbers aren't settled. A state at a charge of 0 isn't counted, since some of the charge is in a band. If it is counted, then by HSE06's own states, at +1 and 0, (+1/0) lies 0.17 eV inside the conduction band. The energy of so spread an electron depends on the cell. At its one k-point, the perfect crystal's lowest empty level lies 0.39 eV above the conduction-band bottom, and the electron gains up to 0.08 eV by exchange with itself.", "A shallow level's depth isn't the hybrid's own, since the model takes its mass and permittivity from the study in r²SCAN. HSE06 often makes so wide a gap too narrow, by a few tenths of an eV or, in the widest, by over 2 eV, so levels may lie further from one edge or both than is given, and one just inside the true gap may be missed."], "on_the_method": {"known_error": "Twenty donors' levels were 0.13 eV from measured ones on average, but the eight deeper than 0.1 eV were 0.3 off and the worst 1.2."}}, "run_times": {"this_property": ["Our DFT code, r²SCAN single point (12 atoms, 64 k-points): 6 s on 4 vCPUs (Intel Xeon 6975P-C).", "Our DFT code, HSE06 single point with band energies (12 atoms, 64 k-points, bands at 1 k-point): 16 min on 16 vCPUs (Intel Xeon).", "Our DFT code, r²SCAN single point with band energies (12 atoms, 147 k-points, bands at 4 k-points): 6 s on 4 vCPUs (AMD EPYC).", "Our DFT code, r²SCAN DFPT Γ-point phonons, permittivity and Born charges with their ground state (12 atoms, 100 k-points, further k-points of its own for the field's response): 27 s on 16 vCPUs (AMD EPYC).", "pydefect, finite-size charge corrections, 12 runs: 1 to 3 s each on 4 vCPUs, summing to 27 s.", "Its runs, timed or not, include those on the perfect crystal, and the semilocal search for the defect's structures."]}}